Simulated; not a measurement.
{"formula": "Nb3Sn", "space_group": "Pm-3n", "property": "the elastic constants, and the bulk, shear and Young's moduli", "method": {"name": "small strains, starting from the crystal as relaxed in optB86b-vdW", "program": "VASP 6.6.1", "run_in": "optB86b-vdW", "as_run": ["VASP strained the relaxed crystal, in optB86b-vdW."], "in_general": "The cell is strained slightly along each independent direction, its atoms are relaxed, and the elastic constants are read from the stresses, in the ground state's own method and magnetic order. The moduli are Hill's means for a dense polycrystal at 0 K. They say how a perfect crystal gives at first, and nothing of when it yields or breaks. Our DFT code, VASP or ABINIT gives the forces and stresses, and our own scripts fit the constants to them. Outside our DFT code they also relax the atoms, and they correct VASP's stress for its cutoff."}, "notes": ["VASP strained the relaxed crystal, in optB86b-vdW."], "values": {"bulk_modulus_in_GPa": 173, "shear_modulus_in_GPa": 34, "Young's_modulus_in_GPa": 95}, "structure": {"cell": {"a": 5.284}, "sites": [["Nb", "6c", 0.25, 0, 0.5], ["Sn", "2a", 0, 0, 0]], "relaxed_in": "optB86b-vdW", "starting_structure": "a measured one from the Crystallography Open Database"}, "notes_on_the_results": {"notes": ["Elastic constants in GPa (atoms relaxed under strains of about 2%): C₁₁ = 230, C₁₂ = 144, C₄₄ = 28.6.", "A polycrystal, by Hill's mean: bulk modulus 173 GPa, shear modulus 33.7 GPa, Young's modulus 95.0 GPa, Poisson's ratio 0.41."]}, "run_times": {"this_calculation": ["The learned potential PET-OMat, finite-difference Hessian to precondition DFT's relaxation, 2 runs (8 atoms): 10 s each on 4 vCPUs (Intel Xeon).", "VASP, optB86b-vdW relaxation in a fixed cell for the elastic constants, 2 runs (8 atoms, 13×13×13 k-mesh): 40 min (5 steps) and 95 min (6 steps) on 16 vCPUs (Intel Xeon).", "Together these used 36 vCPU-hours."]}}